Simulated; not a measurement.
{"formula": "Ba3Ir4Zn4", "space_group": "I-43m", "property": "orbital make-up of the electronic states", "method": {"name": "r²SCAN, with Löwdin's projections of the states", "program": "our DFT code", "known_error": "In our tests on 61 crystals, our DFT code and VASP agreed within 0.05 eV on a centre and 1 point on a share nine times in ten, but another choice of orbitals often changes a share by 10 to 60% of itself, and typically moves a centre by 0.1 eV, or by 0.3 for an early metal's d and 0.7 for a metal's p."}, "notes": ["Our DFT code projects the states on free atoms' orbitals, made orthogonal by Löwdin's method, and our own script averages over energy, so counts and shares are approximate.", "A shell's centre is the mean energy of the middle 80% of its filled states, over all its element's atoms, and its marks are the means around their 10% and 90% points. Its count includes its share of the bonds, so a formally empty shell has one too.", "In our tests against measurement (in arXiv:1505.05245 and arXiv:2007.11150), r²SCAN put the d states of Zn and Cd 1.6 to 3.2 eV too high.", "Energies are from the Fermi level, and states are counted down to −12 eV, or −17 for Ba 5p and Zn 3d. A shell may have gaps between its marks, so its centre is a mean and needn't be a level. Weight in a distant band can pull a mark far out, and the centre too.", "Densities of states are of both spins, and are converged to about 5%, except beside narrow peaks and in dips. Those at the Fermi level are averaged over about 0.1 eV, so beside a steep edge they take in its tail.", "The rest of the states lies in shells that aren't named, such as most elements' outer s, or in no orbital, as between the atoms. Most metals' empty p shells aren't projected on, so their neighbours' counts and shares take in part of that weight.", "The empty d shell of Ba is projected on for the shares, and not for the counts.", "The d shell of Ba is wide enough to take in part of the neighbours' states, so its weight at the Fermi level can be too high.", "These states are calculated without spin–orbit coupling, which would split Ba 5p and Ir 5d."], "caution": "The crystal's structure or ground state is in some doubt; see the notes after the results.", "values": {"filled_shells": {"Ba 5p": {"electrons_per_atom": 6.0, "centre_eV": -13.4, "lower_mark_eV": -13.8, "upper_mark_eV": -12.8}, "Ir 5d": {"electrons_per_atom": 8.5, "centre_eV": -2.06, "lower_mark_eV": -4.7, "upper_mark_eV": -0.6}, "Zn 3d": {"electrons_per_atom": 10.0, "centre_eV": -6.91, "lower_mark_eV": -7.1, "upper_mark_eV": -6.6}}, "states_at_the_fermi_level_per_eV_per_atom": 0.045, "mean_states_per_eV_per_atom_in_ranges_from_the_fermi_level": {"−1.5 to 0 eV": 1.22, "−0.3 to 0 eV": 0.11, "0 to 0.3 eV": 0.074, "0 to 1.5 eV": 0.47}, "shares_at_the_fermi_level_percent": {"Ir 5d": 61, "Ba 5d": 21, "Zn 3d": 1, "the rest": 17}, "states_at_the_fermi_level_per_eV_per_atom_of_its_element": {"Ba 5d": 0.035, "Ir 5d": 0.075, "Zn 3d": 0.002}}, "structure": {"cell": {"a": 7.902}, "sites": [["Ba", "6b", 0, 0.5, 0.5], ["Ir", "8c", 0.1206, 0.1206, 0.1206], ["Zn", "8c", 0.3041, 0.3041, 0.3041]], "relaxed_in": "r²SCAN", "starting_structure": "a calculated one from the Alexandria database"}, "ground_state": {"method": "r²SCAN", "program": "our DFT code", "energy_above_hull_meV_per_atom": 36, "magnetic_order": "none"}, "notes_on_the_results": {"notes": ["Within 1.5 eV of the Fermi level the density of states, per eV and atom and averaged over about 0.1 eV, is highest (2.10) at −1.45 eV. It stays above half of that from −1.58 to −1.27 eV, which reaches beyond those 1.5 eV. Within 1.5 eV of the Fermi level it is lowest (0.042) at +0.05 eV.", "The remaining notes are on the crystal's structure and ground state.", "The ground state's bands, in r²SCAN, touch or overlap only slightly, and that functional can close a real gap.", "Spin–orbit coupling takes the ground state's density of states at the Fermi level from 0.05 to 0.07 per eV per atom."]}, "run_times": {"this_property": ["Our DFT code, r²SCAN single point with density of states, 2 runs (11 atoms, 7×7×7 k-mesh, 12×12×12 k-mesh for the density of states): 25 to 26 s each on 16 vCPUs (AMD EPYC).", "Of these, the runs added for the analysis of the shells (methods run: r²SCAN) used 6.9 vCPU-minutes.", "Of these, the runs added for the analysis of the Fermi level (methods run: r²SCAN) used 6.7 vCPU-minutes.", "A calculation may also rest on runs that weren't added for it."]}}